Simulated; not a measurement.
{"material": "amorphous Si₇₁Al₁₅B₁₄ oxide", "family": "silicate glasses and oxynitrides", "design": {"base": "Si", "second": "B", "second_percent": 14, "third": "Al", "third_percent": 15, "fourth": null, "fourth_percent": 0, "nitrogen": 0}, "nominal_atomic_percent": {"Al": 5.25, "B": 4.9, "O": 64.97, "Si": 24.87}, "method": "The learned potential PET-MAD-S 1.6 cooled 6 melts of about 100 atoms (starting temperature 4300 to 4500 K) at 120 K/ps, with its pressure corrected to DFT's, to 45% of their starting temperature, and then to 300 K in a few ps. r²SCAN+rVV10 then relaxed each glass's atoms and volume at 0 K. Springs kept the hot anions from pairing. So fast a quench leaves more disorder than a real glass has, and the composition may really crystallise or unmix. VASP then calculated the cells in r²SCAN+rVV10 at one k-point, without spin. A cell counts as relaxed if no force is over 0.15 eV/Å. A learned potential proposes how the ions follow a strain or a field, and directions in which it slides are pinned. That can leave one cell's modulus a fifth too high. The moduli are Voigt's averages, an upper bound. Neighbours are counted within 1.32 times the cation's usual distance to its three nearest anions, and their means are over the cations. The mean bond length averages each kind of bond's median. The formation energy is from the elements' crystals and molecules, whose runs had their own cutoff and k-meshes, with no correction. The electrons' responses are plain r²SCAN's. The spectrum is of independent electrons on a finer mesh, with the empty bands raised by HSE06's shift. Tauc's line is fitted where α is 30,000 to 200,000 per cm, and no gap is given where it ends well below the cells' lowest transitions. The index is at 633 nm, from ε∞ in a finite field, with that spectrum's dispersion.", "check_against_measurements": {"summary": "Against measurements on dense films and bulk glasses of oxides and oxynitrides, this method's mean error, and its root-mean-square error in a change, were: density 1% low and 5% (45 cases); Young's modulus 18% low and 21% (29 cases); index 1% high and 3% (34 cases); dielectric constant κ 3% low and 37% (76 cases); Tauc gap 13% low and 23% (31 cases, and 1 with no value). Over amorphous materials of all sorts, they were 1% high and 2% for 50 bond lengths, and 1% high and 13% for 53 coordination numbers. No formation energy or thermal conductivity was compared.", "properties": {"density": {"bar": "met", "least_change_taken_as_resolved": "12%"}, "Young's modulus": {"bar": "missed, with an error in a change of 21% (23% among films), against a bar of 11% and 64% for predicting no change", "least_change_taken_as_resolved": "26%"}, "refractive index": {"bar": "missed, with an error in a change of 4.1% among films, against a bar of 3.5% and 19% for predicting no change", "least_change_taken_as_resolved": "7%"}, "dielectric constant κ": {"bar": "missed, with an error in a change of 37% (45% among films), against a bar of 15% and 90% for predicting no change", "least_change_taken_as_resolved": "45%"}, "Tauc gap": {"bar": "missed, with an error in a change of 23%, against a bar of 9% and 39% for predicting no change", "least_change_taken_as_resolved": "26%"}, "mean bond length": {"bar": "missed, with an error in a change of 2.7% among films, against a bar of 2% and 22% for predicting no change", "least_change_taken_as_resolved": "4%"}, "mean coordination number": {"bar": "missed, with an error in a change of 13% (15% among films), against a bar of 10% and 69% for predicting no change", "least_change_taken_as_resolved": "17%"}}}, "density_g_per_cm3": {"mean": 2.173, "standard_error": 0.047, "cells": 6}, "youngs_modulus_gpa": {"mean": 62.099, "standard_error": 3.497, "cells": 6}, "refractive_index": {"mean": 1.466, "standard_error": 0.011, "cells": 4}, "static_dielectric_constant": {"mean": 3.925, "standard_error": 0.12, "cells": 4}, "tauc_gap_ev": {"mean": 7.149, "standard_error": 0.075, "cells": 4}, "mean_coordination": {"mean": 3.842, "standard_error": 0.012, "cells": 6}, "mean_bond_length_angstrom": {"mean": 1.607, "standard_error": 0.002, "cells": 6}, "formation_energy_ev_per_atom": {"mean": -2.922, "standard_error": 0.008, "cells": 6}, "reuss_lower_bound_on_youngs_modulus_gpa": 56.062, "neighbours": {"Al": {"O": {"number": 3.871, "median_distance_angstrom": 1.732}}, "B": {"O": {"number": 3.0, "median_distance_angstrom": 1.365}}, "O": {"Al": {"number": 0.309, "median_distance_angstrom": 1.732}, "B": {"number": 0.224, "median_distance_angstrom": 1.365}, "Si": {"number": 1.536, "median_distance_angstrom": 1.617}}, "Si": {"O": {"number": 4.0, "median_distance_angstrom": 1.617}}}, "spectrum": {"note": "Near and below the gap it includes the defect states that so fast a quench leaves.", "photon_energy_ev": [6.1, 6.6, 7.1, 7.6, 8.1, 8.6, 9.1, 9.6, 10.1], "epsilon_2": [0.001, 0.006, 0.026, 0.052, 0.134, 0.278, 0.467, 0.673, 0.994]}, "notes_on_the_results": {"remarks": ["HSE06's highest filled and lowest empty levels at Γ, which may be a defect's, lie 6.06, 6.16, 6.74, 6.27 eV apart in the cells. It puts the six levels on each side of the gap 1.13 eV further apart, on average, than r²SCAN does.", "Tauc's line is fitted to the cells' mean r²SCAN spectrum of independent electrons, raised by that much, where α is 30,000 to 200,000 cm⁻¹. α first reaches 10,000 cm⁻¹ at 7.50 eV and 100,000 cm⁻¹ at 8.90 eV.", "The cells' own indices are 1.497, 1.460, 1.446, 1.459, and those cells' mean density is 2.164 g/cm³."]}, "run_times": ["melt and quench on the learned potential PET-MAD-S 1.6 (with VASP's single points, to correct its pressure), 6 runs (97 to 100 atoms): 7,512 to 8,473 s each on 4 vCPUs (AMD EPYC).", "r²SCAN+rVV10 relaxation in VASP, 6 runs (97 to 100 atoms): 261 to 534 s each on 16 vCPUs (AMD EPYC, Intel Xeon).", "r²SCAN response to a field in VASP, 4 runs (100 atoms): 771 to 2,085 s each on 16 vCPUs (AMD EPYC, Intel Xeon).", "r²SCAN+rVV10 force constants in VASP, 4 runs (100 atoms): 481 to 674 s each on 16 vCPUs (AMD EPYC, Intel Xeon).", "r²SCAN+rVV10 elastic constants in VASP, 6 runs (97 to 100 atoms): 608 to 1,495 s each on 16 vCPUs (AMD EPYC, Intel Xeon).", "HSE06 levels in VASP, 4 runs (100 atoms): 131 to 244 s each on 16 vCPUs (AMD EPYC, Intel Xeon).", "r²SCAN optical spectrum in VASP, 4 runs (100 atoms): 560 to 792 s each on 16 vCPUs (AMD EPYC).", "r²SCAN response to a field in VASP (again, by damped steps, as the Born charges had missed their sum rule), 3 runs (100 atoms): 1,001 to 2,677 s each on 16 vCPUs (AMD EPYC, Intel Xeon)."]}